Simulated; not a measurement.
{"formula": "La5Cu6O4S7", "space_group": "Imma", "property": "electric field gradients and quadrupole couplings", "method": {"name": "r²SCAN", "program": "dft", "known_error": "In our tests on 74 crystals, 83 quadrupole couplings of various elements lay typically 10% from the measured ones, and within 25% four times in five, though small ones can be far off."}, "notes": ["The gradients are for atoms at rest. Vzz is the tensor's principal value of largest size. A coupling is the size of eQVzz/h, for the isotope's tabulated quadrupole moment Q (Stone, IAEA, INDC(NDS)-0833, 2021). A site's number counts its element's sites in the structure's order.", "The remaining notes are on the crystal's structure and ground state.", "r²SCAN binds monovalent Cu in oxides too weakly against divalent Cu and the metal, by about 0.1 eV for each Cu atom in our test against measurement. So it makes Cu₂O unstable against CuO and Cu, though the real one is stable."], "caution": "Some of these results are doubtful; see the notes after them.", "values": {"sites": {"La1": {"Vzz_1e21_V_per_m2": 8.05, "asymmetry": 0.23, "isotope": "139La", "quadrupole_coupling_size_MHz": 40.1, "highest_NQR_line_MHz": 8.55}, "La2": {"Vzz_1e21_V_per_m2": -9.02, "asymmetry": 0.86, "isotope": "139La", "quadrupole_coupling_size_MHz": 44.9, "highest_NQR_line_MHz": 8.86}, "La3": {"Vzz_1e21_V_per_m2": -16.3, "asymmetry": 0.53, "isotope": "139La", "quadrupole_coupling_size_MHz": 81.4, "highest_NQR_line_MHz": 16.9}, "Cu1": {"Vzz_1e21_V_per_m2": -0.97, "asymmetry": 0.44, "Vzz_axis": "at 47° to its shortest bond (to S)", "isotope": "63Cu", "quadrupole_coupling_size_MHz": 5.15, "highest_NQR_line_MHz": 2.66}, "Cu2": {"Vzz_1e21_V_per_m2": -1.62, "asymmetry": 0.65, "Vzz_axis": "at 23° to its shortest bond (to S)", "isotope": "63Cu", "quadrupole_coupling_size_MHz": 8.64, "highest_NQR_line_MHz": 4.61}, "O1": {"Vzz_1e21_V_per_m2": -1.25, "asymmetry": 0.36, "isotope": "17O", "quadrupole_coupling_size_MHz": 0.776, "highest_NQR_line_MHz": 0.227}, "O2": {"Vzz_1e21_V_per_m2": -0.81, "asymmetry": 0.63, "isotope": "17O", "quadrupole_coupling_size_MHz": 0.5, "highest_NQR_line_MHz": 0.141}, "S1": {"Vzz_1e21_V_per_m2": 15.5, "asymmetry": 0.2, "isotope": "33S", "quadrupole_coupling_size_MHz": 26.0, "highest_NQR_line_MHz": 13.1}, "S2": {"Vzz_1e21_V_per_m2": -1.34, "asymmetry": 0.92, "isotope": "33S", "quadrupole_coupling_size_MHz": 2.25, "highest_NQR_line_MHz": 1.28}, "S3": {"Vzz_1e21_V_per_m2": 1.22, "asymmetry": 0.93, "isotope": "33S", "quadrupole_coupling_size_MHz": 2.05, "highest_NQR_line_MHz": 1.16}, "S4": {"Vzz_1e21_V_per_m2": 1.97, "asymmetry": 0.07, "isotope": "33S", "quadrupole_coupling_size_MHz": 3.31, "highest_NQR_line_MHz": 1.65}, "S5": {"Vzz_1e21_V_per_m2": -2.35, "asymmetry": 0.3, "isotope": "33S", "quadrupole_coupling_size_MHz": 3.95, "highest_NQR_line_MHz": 2.0}}}, "structure": {"cell": {"a": 5.646, "b": 15.613, "c": 17.632}, "sites": [["La", "4e", 0, 0.25, 0.6792], ["La", "8h", 0, 0.0668, 0.8208], ["La", "8h", 0, 0.1099, 0.331], ["Cu", "8f", 0.2461, 0, 0], ["Cu", "16j", 0.2338, 0.1649, 0.9887], ["O", "8g", 0.25, 0.0313, 0.25], ["O", "8g", 0.25, 0.6568, 0.25], ["S", "4c", 0.25, 0.25, 0.25], ["S", "4e", 0, 0.25, 0.4454], ["S", "4e", 0, 0.25, 0.9055], ["S", "8h", 0, 0.0735, 0.5869], ["S", "8h", 0, 0.0898, 0.076]], "relaxed_in": "r²SCAN", "starting_structure": "a calculated one from the Materials Project"}, "ground_state": {"method": "r²SCAN", "program": "dft", "energy_above_hull_meV_per_atom": 10, "magnetic_order": "none"}, "notes_on_the_results": {"notes": ["By Löwdin's projections, Cu1's d orbitals hold 9.79 electrons, and dxy + dx²−y² − (dxz + dyz)/2 − dz² is −0.02, with z along the axis of Vzz; Cu2's d orbitals hold 9.79 electrons, and dxy + dx²−y² − (dxz + dyz)/2 − dz² is −0.01, with z along the axis of Vzz. These counts move charge from anions to cations, so they compare only between sites with like neighbours, and to about 0.03 electron. A positive imbalance makes Vzz more positive, but uneven p orbitals, which aren't counted, often outweigh it.", "At La1, La2, La3, O1, O2, S1, S2, S3, S4 and S5, a coarser mesh of k-points may change the gradient by up to a quarter, or by 0.04 × 10²¹ V/m² where it is small.", "Where the asymmetry is near 1, Vzz's sign and axis say little.", "The remaining notes are on the crystal's structure and ground state.", "The crystal's relaxation began in space group Ima2 with 44 atoms in the primitive cell, and ended within 0.03 Å of the higher symmetry of space group Imma.", "The ground state's Fermi level lies about 1.9 eV below a gap of about 0.4 eV, with 2 holes between them for every 44 atoms."]}, "run_times": {"this_property": ["r²SCAN single point with electric field gradients, 2 runs (44 atoms): 40 s (81 k-points) and 53 s (135 k-points) on 16 vCPUs (AMD EPYC).", "r²SCAN single point (44 atoms, 135 k-points): 96 s on 16 vCPUs (AMD EPYC).", "Together these used 50 vCPU-minutes."]}}